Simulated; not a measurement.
{"series": "Ti adatoms on faces of Pd", "what_changes": "the face", "about": "These values are gathered from the members' own records, and the series may have further members that aren't given here. A pair of members is compared in the methods that have both. The methods disagree on it if two put it in opposite orders, each by more than any stated margin, and it's otherwise too close to tell if one is within that margin. Signs are counted likewise. A percentage is null where the mean size is within the margin. Agreement between methods doesn't show that they're right.", "quantities": [{"quantity": "barrier for hopping, in the easiest direction, in eV", "methods_and_checks": ["Plane-wave PAW in the DFT code. Sites and paths were searched on a learned potential that was corrected to each member's first method, and were converged in every semilocal one, while any hybrid's values are single points. A barrier for hopping is the highest saddle on the lowest route that was found from the adatom's lowest site to a copy of it, less that site's energy. On flat faces, mostly of metals, r²SCAN+rVV10's barriers have a median error of 26% against 87 measurements, which misses our mark of 20%."], "members": [{"member": "Pd(100)", "note": "Its own record lists a doubt, and the adatom is only metastable on the surface. A rearranged structure has an adsorption energy of -8.11 eV in PBEsol.", "PBEsol": 1.322, "r²SCAN+rVV10": 1.344, "RPBE": 1.298}, {"member": "Pd(111)", "note": "Its own record lists a doubt.", "PBEsol": 0.179, "r²SCAN+rVV10": 0.16, "RPBE": 0.127}], "agreement": {"margin": 0.02, "all methods": {"on_each_member's_sign": {"agree": 2, "disagree": 0}, "on_each_pair's_order": {"agree": 1, "disagree": 0}}, "r²SCAN+rVV10 against PBEsol": {"on_each_member's_sign": {"agree": 2, "disagree": 0}, "on_each_pair's_order": {"agree": 1, "disagree": 0}, "mean_difference": 0.0015, "mean_absolute_difference_as_percent_of_the_mean_size": 2.7, "mean_absolute_difference_in_changes_between_members_as_percent_of_their_mean_size": 3.6}, "RPBE against PBEsol": {"on_each_member's_sign": {"agree": 2, "disagree": 0}, "on_each_pair's_order": {"agree": 1, "disagree": 0}, "mean_difference": -0.038, "mean_absolute_difference_as_percent_of_the_mean_size": 5.1, "mean_absolute_difference_in_changes_between_members_as_percent_of_their_mean_size": 2.4}}}, {"quantity": "adsorption energy, in eV", "methods_and_checks": ["Plane-wave PAW in the DFT code. Sites and paths were searched on a learned potential that was corrected to each member's first method, and were converged in every semilocal one, while any hybrid's values are single points. An adsorption energy is from the clean slab and the free atom, and is negative where the atom binds. Against 26 measured adsorption energies of metal atoms, nearly all on metals, r²SCAN+rVV10's median error is 26% (0.53 eV; always guessing the measured median gives 15%), and it binds too strongly in 21. That misses our mark of 10%."], "members": [{"member": "Pd(100)", "note": "Its own record lists a doubt, and the adatom is only metastable on the surface. A rearranged structure has an adsorption energy of -8.11 eV in PBEsol.", "PBEsol": -7.672, "r²SCAN+rVV10": -6.667, "RPBE": -6.397}, {"member": "Pd(111)", "note": "Its own record lists a doubt.", "PBEsol": -6.948, "r²SCAN+rVV10": -5.9, "RPBE": -5.674}], "agreement": {"margin": 0.02, "all methods": {"on_each_member's_sign": {"agree": 2, "disagree": 0}, "on_each_pair's_order": {"agree": 1, "disagree": 0}}, "r²SCAN+rVV10 against PBEsol": {"on_each_member's_sign": {"agree": 2, "disagree": 0}, "on_each_pair's_order": {"agree": 1, "disagree": 0}, "mean_difference": 1.03, "mean_absolute_difference_as_percent_of_the_mean_size": 14.0, "mean_absolute_difference_in_changes_between_members_as_percent_of_their_mean_size": 5.9}, "RPBE against PBEsol": {"on_each_member's_sign": {"agree": 2, "disagree": 0}, "on_each_pair's_order": {"agree": 1, "disagree": 0}, "mean_difference": 1.27, "mean_absolute_difference_as_percent_of_the_mean_size": 17.4, "mean_absolute_difference_in_changes_between_members_as_percent_of_their_mean_size": 0.1}}}]}